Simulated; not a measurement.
{"formula": "Cs2PuB2O7", "space_group": "C2/c", "property": "magnetic ground state among collinear orders", "method": {"name": "r²SCAN+U (U = 1 eV on Pu)", "program": "dft", "known_error": "Our tests don't give its error for the magnetic order of a compound of Np or Pu, and it can choose the wrong order, or give one to a crystal that really has none."}, "notes": ["The moments are spins alone, and a site's is that within a sphere whose radius is about 0.4 of its atom's shortest bond.", "A label such as O4 counts that element's sites, in the structure's order.", "The values with spin–orbit coupling rest on a further run, with no atom moved and the spins started along c. All the others leave it out. A small change in an actinide's spin doesn't show that the coupling matters little.", "The moments on plutonium are the spins alone, without the orbital moment, which opposes the spin and is usually as large or larger. The real moments on plutonium, and their order, may be quite different, or they may vanish.", "With spin–orbit coupling a gap in r²SCAN+U is usually too narrow, so it needn't be nearer the real one than the gap without."], "caution": "Some of these results are doubtful; see the notes after them.", "structure": {"cell": {"a": 13.19, "b": 5.325, "c": 13.329, "beta": 117.09}, "sites": [["Cs", "8f", 0.1004, 0.2166, 0.6506], ["Pu", "4c", 0.25, 0.25, 0], ["B", "8f", 0.0865, 0.2571, 0.3533], ["O", "4e", 0, 0.1692, 0.25], ["O", "8f", 0.119, 0.4993, 0.8667], ["O", "8f", 0.1317, 0.0787, 0.4353], ["O", "8f", 0.1888, 0.3153, 0.0931]], "relaxed_in": "r²SCAN+U (U = 1 eV on Pu)", "starting_structure": "a guess, made by putting other elements into another crystal's structure, and relaxing or resizing it with learned potentials"}, "values": {"magnetic_order": "ferromagnetic", "kind_of_order_is_decided_in_this_method": false, "net_moment_μB_per_formula_unit": 2.0, "magnetisation_T": 0.11, "site_moments_μB": {"Pu": 1.73, "O4": -0.1}, "with_spin_orbit": {"sizes_of_spin_moments_μB": {"Pu": 1.6}, "net_spin_moment_μB_per_formula_unit": 1.89}, "without_it_on_the_same_k_points": {"sizes_of_spin_moments_μB": {"Pu": 1.73}, "net_spin_moment_μB_per_formula_unit": 2.0}, "list_of_orders": [{"order": "spins opposed in all of the Pu–Pu pairs at 5.32 Å, half at 6.92 Å and half at 7.11 Å", "energy_meV_per_magnetic_atom": -0.2}, {"order": "parallel spins", "energy_meV_per_magnetic_atom": 0}, {"order": "spins opposed in none of the Pu–Pu pairs at 5.32 Å, none at 6.92 Å and all at 7.11 Å", "energy_meV_per_magnetic_atom": 0.0}, {"order": "spins opposed in none of the Pu–Pu pairs at 5.32 Å, half at 6.92 Å and none at 7.11 Å", "energy_meV_per_magnetic_atom": 0.0}]}, "ground_state": {"method": "r²SCAN+U", "program": "dft", "energy_above_hull_meV_per_atom": 0}, "notes_on_the_results": {"notes": ["By their coarse meshes of k-points, the list's energies can be several meV off.", "The lowest orders that were compared lie within 1 meV per magnetic atom of each other, so in this method the crystal would order only below about 10 K, if at all, unless other pairs of spins couple more strongly.", "The magnetic order is undecided, since the lowest states are too close to rank with confidence. One of them has opposed spins and no net moment, and the values are for another.", "This is the lowest state found from ten collinear starts. The list's distances and energies, per Pu, are from rougher runs with fewer k-points, on the structure relaxed from parallel spins. With the two compared states relaxed and with the full k-points, none of them lies lower. In the rougher runs, an opposed order at +0.1 meV per Pu has a gap in r²SCAN+U that is 0.08 eV wider than parallel spins'. The list leaves out further states, from +0.1 up.", "The electrons with a U may settle in several states, and this is the lowest that a search found in this cell."]}}